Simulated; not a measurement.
{"formula": "BaPt2Sb2", "space_group": "C2/m", "property": "phonon-limited electrical resistivity", "method": {"name": "An attempt at harmonic phonons and their coupling to the electrons by linear response in PBEsol, with spin–orbit coupling", "program": "dft", "known_error": "In our tests on 16 heavy metals it gave 0.6 to 1.3 times the measured resistivities, and typically 0.85 times."}, "notes": ["The second relaxation has no spin–orbit coupling.", "It's in PBEsol since we don't run r²SCAN's linear response with spin–orbit coupling."], "structure": {"cell": {"a": 6.792, "b": 6.809, "c": 10.544, "beta": 91.49}, "sites": [["Ba", "4i", 0.2452, 0, 0.2459], ["Pt", "4g", 0, 0.2126, 0], ["Pt", "4i", 0.2532, 0, 0.6198], ["Sb", "4h", 0, 0.2502, 0.5], ["Sb", "4i", 0.2769, 0, 0.8805]], "relaxed_in": "r²SCAN", "starting_structure": "a calculated one from the Open Quantum Materials Database"}, "values": {"resistivity_300K_microohm_cm": null}, "ground_state": {"method": "r²SCAN", "program": "dft", "energy_above_hull_meV_per_atom": 0, "magnetic_order": "none"}, "notes_on_the_results": {"notes": ["No value is given. Its phonons are real at the calculated wavevectors but come out imaginary between them, as they do in a crystal that is nearly unstable, or on a mesh that is too coarse. One such is 1.5i meV, which may be a real instability or the interpolation's fault. There were 2 runs, in which the phonons' mesh, the k-points and the Fermi surface's mesh stood for supercells of the following widths. At 12, 37 and 98 Å, some phonons came out imaginary between the calculated wavevectors. At 14, 27 and 108 Å, the same happened. No larger mesh was tried, by our limits on a calculation's memory and time. For the linear response, the crystal was first relaxed again in PBEsol, where its volume is 2.8% smaller."]}, "run_times": {"this_property": ["PBEsol single point, 2 runs (10 atoms): 14 s (48 k-points) and 25 s (384 k-points) on 4 vCPUs (Intel Xeon).", "PBEsol relaxation (10 atoms, 180 k-points, 5 steps): 14 s on 16 vCPUs (Intel Xeon).", "PBEsol+SOC DFPT electron–phonon coupling with its ground state, Boltzmann resistivity and Eliashberg equations, completed despite an imaginary phonon, 2 runs (10 atoms): 2.1 h (243 k-points, 9-point q-mesh, 4,608-point fine k- and q-mesh) and 5.6 h (96 k-points, 12-point q-mesh, 6,144-point fine k- and q-mesh) on 60 vCPUs (Intel Xeon).", "Together these used 460 vCPU-hours."]}}